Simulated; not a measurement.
{"formula": "RuSn6Bi2", "space_group": "P-62m", "property": "Bader charges", "method": {"name": "r²SCAN+rVV10, with Bader's analysis of the density", "program": "our DFT code", "known_error": "In our tests on over 100 crystals, our DFT code's and VASP's mean charges of an element differed by 0.01 e in the median, and by about 0.3 e at most, in perchlorates, where our DFT code's match a calculation with all the electrons."}, "notes": ["A Bader charge is not an oxidation state: in a salt it's usually smaller, and in an alloy it also counts how the atoms share the space.", "Our own script averages the atoms' charges, and gives any maximum of the density on a bond between two like atoms of a non-metal or metalloid to those atoms.", "Electrons between the atoms, as in an electride, count as an atom's unless the density has a maximum there.", "The values leave out spin–orbit coupling."], "structure": {"cell": {"a": 8.112, "c": 4.158}, "sites": [["Ru", "1a", 0, 0, 0], ["Sn", "3f", 0.3468, 0, 0], ["Sn", "3g", 0.7706, 0, 0.5], ["Bi", "2d", "1/3", "2/3", 0.5]], "relaxed_in": "r²SCAN+rVV10", "starting_structure": "a calculated one from the Alexandria database"}, "values": {"mean_charges_e": {"Ru": -0.88, "Sn": 0.16, "Bi": -0.03}, "mean_basin_volumes_Å3": {"Ru": 19.8, "Sn": 25.9, "Bi": 30.9}}, "ground_state": {"method": "r²SCAN+rVV10", "program": "our DFT code", "energy_above_hull_meV_per_atom": 119, "magnetic_order": "none"}, "run_times": {"this_property": ["Our DFT code, r²SCAN+rVV10 single point with Bader charges (9 atoms, 432 k-points): 48 s on 4 vCPUs (Intel Xeon)."]}}